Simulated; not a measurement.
{"formula": "Cd4ZnO5", "space_group": "R3m", "property": "Bader charges", "method": {"name": "r²SCAN, with Bader's analysis of the density", "program": "our DFT code", "known_error": "In our tests on over 100 crystals, our DFT code's and VASP's mean charges of an element differed by 0.01 e in the median, and by about 0.3 e at most, in perchlorates, where our DFT code's match a calculation with all the electrons."}, "notes": ["A Bader charge is not an oxidation state: in a salt it's usually smaller, and in an alloy it also counts how the atoms share the space.", "Our own script averages the atoms' charges, and gives any maximum of the density on a bond between two like atoms of a non-metal or metalloid to those atoms.", "The remaining notes are on the crystal's structure and ground state.", "The gap of an oxide of Zn, Cd, In or tetravalent Sn in r²SCAN is often half the real one."], "values": {"mean_charges_e": {"Cd": 1.2, "Zn": 1.26, "O": -1.21}, "mean_basin_volumes_Å3": {"Cd": 17.2, "Zn": 11.9, "O": 14.5}}, "structure": {"cell": {"a": 3.489, "c": 43.648}, "sites": [["Cd", "3a", 0, 0, 0], ["Cd", "3a", 0, 0, 0.1951], ["Cd", "3a", 0, 0, 0.4025], ["Cd", "3a", 0, 0, 0.5975], ["Zn", "3a", 0, 0, 0.7985], ["O", "3a", 0, 0, 0.0499], ["O", "3a", 0, 0, 0.245], ["O", "3a", 0, 0, 0.4529], ["O", "3a", 0, 0, 0.6475], ["O", "3a", 0, 0, 0.8428]], "relaxed_in": "r²SCAN", "starting_structure": "a calculated one from the Alexandria database"}, "ground_state": {"method": "r²SCAN", "program": "our DFT code", "energy_above_hull_meV_per_atom": 110, "magnetic_order": "none"}, "run_times": {"this_property": ["Our DFT code, r²SCAN single point with Bader charges (10 atoms, 242 k-points): 17 s on 4 vCPUs (AMD EPYC)."]}}